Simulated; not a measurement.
{"formula": "ScRu4ZnGa2", "space_group": "P4/mmm", "property": "plasma frequency and Fermi velocity", "method": {"name": "r²SCAN", "program": "The DFT code and BoltzTraP2 26.3.1", "known_error": "In our tests on 28 metals, its plasma frequencies missed the measured ones by 13% in the median and were mostly too high, most of all in the magnets Fe and FeSn, at 1.7 and 2.6 times the measured."}, "notes": ["BoltzTraP2 interpolated the bands from 432 irreducible k-points. The sums over the Fermi surface are at 300 K, without spin–orbit coupling. The plasma frequency is Drude's, unscreened. All electrons are taken to have one mean free path λ, which isn't calculated. Correlations that make electrons heavier are left out.", "These are the figures of the magnetic order that is given, and can change much with that order."], "caution": "The crystal's structure or ground state is in some doubt; see the notes after the results.", "structure": {"cell": {"a": 4.309, "c": 6.103}, "sites": [["Sc", "1a", 0, 0, 0], ["Ru", "4i", 0, 0.5, 0.2653], ["Zn", "1d", 0.5, 0.5, 0.5], ["Ga", "1b", 0, 0, 0.5], ["Ga", "1c", 0.5, 0.5, 0]], "relaxed_in": "r²SCAN", "starting_structure": "a calculated one from the Open Quantum Materials Database"}, "values": {"plasma_frequency_eV": 5.02, "rms_fermi_velocity_1e5_m_per_s": 4.23, "resistivity_times_mean_free_path_1e-16_ohm_m2": 9.0, "lowest_plasma_frequency_eV": 4.64, "highest_plasma_frequency_eV": 5.2, "resistivity_times_mean_free_path_along_best_axis_1e-16_ohm_m2": 8.31, "resistivity_times_mean_free_path_along_worst_axis_1e-16_ohm_m2": 10.8, "spin_polarisation_of_current_percent": 6}, "ground_state": {"method": "r²SCAN", "program": "dft", "energy_above_hull_meV_per_atom": 69, "magnetic_order": "ferromagnetic"}, "notes_on_the_results": {"notes": ["The plasma frequency is 5.20 eV in the ab plane and 4.64 along c, with a root mean square of 5.02.", "The resistivity times λ is 8.31 × 10⁻¹⁶ Ω m² in the ab plane and 10.8 along c, with a harmonic mean of 9.00.", "The mean plasma frequency is 3.66 eV for the majority spin and 3.44 eV for the minority spin, which add in squares. In these sums the two spins have 0.22 and 0.54 states per eV and atom, with root-mean-square velocities of 5.72 and 3.43 × 10⁵ m/s. With one relaxation time, the current's spin polarisation is 6%, in favour of the majority spin.", "The remaining notes are on the crystal's structure and ground state.", "DFT often gives a metal weak moments that the real one lacks, so this one's may not be real.", "The ground state leaves out spin–orbit coupling, which is strong on Ru, and can change or remove the moments, and with them the order and any gap."]}, "run_times": {"this_property": ["r²SCAN single point with band energies, 5 runs (8 atoms, 768 k-points, spin-polarised): from 14 s (bands at 75 k-points) to 30 s (bands at 432 k-points) on 16 vCPUs, summing to 1.8 min.", "BoltzTraP2, band interpolation and Boltzmann transport, 3 runs (8 atoms, 18 bands): from 8 s (75 irreducible k-points) to 10 s (432 irreducible k-points) on 4 vCPUs (AMD EPYC), summing to 28 s.", "Together these used 30 vCPU-minutes."]}}